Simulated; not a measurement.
{"formula": "Y3BiO6", "space_group": "Cmc2_1", "property": "electric field gradients and quadrupole couplings", "method": {"name": "r²SCAN", "program": "dft", "known_error": "In our tests on 74 crystals, 83 quadrupole couplings of various elements lay typically 10% from the measured ones, and within 25% four times in five, though small ones can be far off."}, "notes": ["The gradients are for atoms at rest. Vzz is the tensor's principal value of largest size. A coupling is the size of eQVzz/h, for the isotope's tabulated quadrupole moment Q (Stone, IAEA, INDC(NDS)-0833, 2021, and for Bi arXiv:2503.19488). A site's number counts its element's sites in the structure's order. The gradients are calculated with harder PAW data than usual, which can change the gradients at elements other than Bi by about a tenth.", "Spin–orbit coupling is left out, which can move the gradients at and beside Bi. In our tests it moved some heavy elements' by next to nothing, and Bi's in Bi₂Se₃ by over half.", "The remaining notes are on the crystal's structure and ground state.", "With spin–orbit coupling a gap in r²SCAN is usually too narrow, so it needn't be nearer the real one than the gap without."], "values": {"sites": {"Y1": {"Vzz_1e21_V_per_m2": -5.18, "asymmetry": 0.42}, "Y2": {"Vzz_1e21_V_per_m2": 12.6, "asymmetry": 0.62}, "Bi": {"Vzz_1e21_V_per_m2": -24.6, "asymmetry": 0.28, "Vzz_axis": "at 47° to its shortest bond (to O)", "isotope": "209Bi", "quadrupole_coupling_size_MHz": 251, "highest_NQR_line_MHz": 41.6}, "O1": {"Vzz_1e21_V_per_m2": 1.47, "asymmetry": 0.17, "isotope": "17O", "quadrupole_coupling_size_MHz": 0.911, "highest_NQR_line_MHz": 0.272}, "O2": {"Vzz_1e21_V_per_m2": 3.71, "asymmetry": 0.58, "isotope": "17O", "quadrupole_coupling_size_MHz": 2.3, "highest_NQR_line_MHz": 0.651}, "O3": {"Vzz_1e21_V_per_m2": 0.32, "asymmetry": 0.36, "isotope": "17O", "quadrupole_coupling_size_MHz": 0.199, "highest_NQR_line_MHz": 0.058}, "O4": {"Vzz_1e21_V_per_m2": 6.51, "asymmetry": 0.36, "isotope": "17O", "quadrupole_coupling_size_MHz": 4.03, "highest_NQR_line_MHz": 1.18}}}, "structure": {"cell": {"a": 8.876, "b": 11.233, "c": 5.795}, "sites": [["Y", "4a", 0, 0.0999, 0], ["Y", "8b", 0.1956, 0.3942, 0.0501], ["Bi", "4a", 0, 0.3213, 0.5672], ["O", "4a", 0, 0.2788, 0.165], ["O", "4a", 0, 0.4783, 0.8132], ["O", "8b", 0.1629, 0.0196, 0.2705], ["O", "8b", 0.1678, 0.2321, 0.7713]], "relaxed_in": "r²SCAN", "starting_structure": "a calculated one from the Alexandria database"}, "ground_state": {"method": "r²SCAN", "program": "dft", "energy_above_hull_meV_per_atom": 96, "magnetic_order": "none"}, "notes_on_the_results": {"notes": ["By Löwdin's projections, Bi's p orbital along the axis of Vzz holds 0.61 electrons, and the two across it 0.55 each on average. These counts move charge from anions to cations, so they compare only between sites with like neighbours, and to about 0.03 electron. In our tests an imbalance of under 0.2 electron followed the gradient poorly.", "The remaining notes are on the crystal's structure and ground state.", "Without spin–orbit coupling, a wide gap in r²SCAN of an oxide of Bi is typically within about 10% of the measured edge of absorption."]}, "run_times": {"this_property": ["r²SCAN single point with electric field gradients (20 atoms, 160 k-points, 800 eV cutoff): 85 s on 4 vCPUs (AMD EPYC).", "r²SCAN single point (20 atoms, 160 k-points): 45 s on 4 vCPUs (AMD EPYC).", "Together these used 8.7 vCPU-minutes."]}}